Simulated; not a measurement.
{"step": "SiH* → H* + Si*", "face": "Co(0001)", "about": "Part of a network of reactions for the thermal atomic layer deposition of Co on itself. The slab was cut from the crystal at rev-vdW-DF2's lattice (a = 2.478, c = 4.003 Å), and is 6.0 Å thick, with its lowest 50% of atoms held. It's a magnet in rev-vdW-DF2, with up to 1.7 μB on an atom, and the learned potentials that proposed its structures take no spin. In rev-vdW-DF2's tests of this slab with Cl, CO and an adatom, a finer k-mesh than the energies' moved an energy of adsorption by up to 0.02 eV (1.2%), a wider cell (where the site was the same) by 0.01 eV (0.7%), and more held layers by 0.02 eV (0.9%), where the percentages are of those energies' mean size. r²SCAN+rVV10 makes the clean slab a stronger magnet than rev-vdW-DF2 does (1.80 μB an atom against 1.67), and can stand apart on it: counted from CH₄ and H₂, it puts a C atom 0.67 eV higher, against at most 0.13 on the pure metals without spin.", "method": "Plane-wave PAW DFT in our DFT code. rev-vdW-DF2 made the structures and vibrations, from starts that learned potentials proposed, and r²SCAN+rVV10, optB88-vdW and RPBE are single points on those structures. optB88-vdW is close kin to rev-vdW-DF2, so their agreement shows little, and RPBE has no dispersion, so it binds large fragments too weakly. A star marks what is adsorbed. Each fragment is alone in its cell on a clean face, where a film that grows is crowded and rough. Energies are electronic, with no zero-point energy unless they say so. The slab is Co64, with its lowest 32 atoms held, in a cell of 0.85 nm² by 22.5 Å, with a dipole correction. Its k-mesh is 2×2 shifted for structures and 3×3 shifted for energies, which are extrapolated from a Gaussian smearing of 0.2 eV. Each energy had a search for lower electronic states. rev-vdW-DF2's also tested for a magnet, and the other methods have spin only where it found one. Wavenumbers are with the slab held still, so by the reduced mass the stretch of a bond to one of its atoms is too low, by up to about half where that atom is much the lighter. Reactants and products are each at their lowest found, and apart, from runs that aren't among those timed here. Atoms count as bonded within 1.22 times the sum of their covalent radii plus 0.1 Å, and hollows of different stacking aren't told apart.", "search": "The learned potential PET-MAD began 18 scans and 40 guesses with the bonds half made, and refined the lowest, which it also tried at 24 other places. Another learned potential climbed from 32 copies of the lowest tops. DFT tried 2 of the lowest paths, and a lower one may exist. Moves between sites and conformers are taken to be faster than the step. One calculator jumped between all these structures, which is the likely cause of any warning on its trajectory's energy.", "known_errors": ["Against 15 barriers of small molecules on Ru, Rh, Ir and NiAl, derived from measurements (three are those of functionals that match molecular beams, one of them RPBE), the mean absolute error was 0.41 eV (46% of the mean size) in rev-vdW-DF2, 0.50 (55%) in r²SCAN+rVV10, 0.35 (39%) in optB88-vdW and 0.16 (18%) in RPBE. On average rev-vdW-DF2 put the 7 from the gas 0.56 eV (77%) too low, the 5 splittings on the surface 0.29 eV (31%) too low and the 3 recombinations 0.28 eV (22%) too high. In rev-vdW-DF2, 29 differences between them of over 0.2 eV (0.87 on average) were 58% off, and 86% had the right sign. So rev-vdW-DF2 missed our pass mark (0.2 eV and 25%, with differences under 50% off and 85% right in sign). RPBE met it. Trends between faces are barely tested. No measured case had a halogen, a precursor or a large ligand, or was on Mo or a silicide.", "A random 162 steps were searched again on PET-MAD alone, about three times as hard and from another seed. In rev-vdW-DF2 its top was over 0.1 eV lower (about 14% of a typical barrier) in 24, and that much higher in 11. Only 10 of the lower ones were converged saddles that lead to the products, and those were at most 0.5 eV lower.", "As a test of the program alone, VASP made r²SCAN+rVV10 single points on the same structures for 1099 steps of smaller fragments without spin. Its barriers differed from our DFT code's by a mean 0.004 eV (0.6% of their mean size), and by at most 0.03."], "outcome": "The top is a saddle that was converged on DFT's forces, with a negative curvature along its mode. DFT relaxations from its two sides gave the structures before and after it. Those could stop at 0.05 eV/Å, so either may be a shelf and no true minimum. The saddle's mode hardly changes the reacting Si–H distance, so it's mainly another motion, such as a turn, a slide or an approach to the slab.", "top_above_the_reactants_eV": {"r²SCAN+rVV10": 0.5, "RPBE": 0.55}, "reaction_energy_eV": {"rev-vdW-DF2": -0.16, "r²SCAN+rVV10": -0.1, "optB88-vdW": -0.11, "RPBE": 0.01, "range": "0.17 eV, of values near zero (0.06 eV without RPBE)", "signs": "too near zero to tell"}, "rates": {"about": "By transition-state theory, at kT/h over the highest in free energy of the top and the two sides, with no tunnelling, diffusion or count of equivalent paths. Where two fragments meet, a constant is per site, and is to be multiplied by both coverages. The adsorbate's atoms vibrate harmonically on a rigid slab, with imaginary modes and those under 50 cm⁻¹ raised to that, which understates the entropy of what is loosely bound.", "°C": [200, 300, 400], "forward": {"rev-vdW-DF2_zero_point_change_to_the_top_eV": -0.05, "rev-vdW-DF2_prefactor_over_the_top_at_300_°C_per_s": "8.6e+12", "log10_rate_constant_per_s": {"rev-vdW-DF2": [7.9, 8.8, 9.5], "r²SCAN+rVV10": [8.0, 8.9, 9.6], "optB88-vdW": [7.9, 8.8, 9.5], "RPBE": [7.5, 8.5, 9.2], "range": [0.5, 0.4, 0.4], "range_without_RPBE": [0.1, 0.1, 0.1]}}, "backward": {"rev-vdW-DF2_zero_point_change_to_the_top_eV": -0.03, "rev-vdW-DF2_prefactor_over_the_top_at_300_°C_per_s": "1.2e+13", "log10_rate_constant_per_s": {"rev-vdW-DF2": [6.2, 7.5, 8.4], "r²SCAN+rVV10": [7.0, 8.1, 8.9], "optB88-vdW": [6.7, 7.9, 8.7], "RPBE": [7.7, 8.7, 9.4], "range": [1.5, 1.2, 1.0], "range_without_RPBE": [0.8, 0.6, 0.5]}}}, "in_rev-vdW-DF2": {"apart": {"SiH*": "Si to 3 Co", "H*": "H to 3 Co", "Si*": "Si to 3 Co"}, "along_the_path": {"before": {"eV_against_the_top_on_the_structures_mesh": -0.52, "parting_Si1–H2_Å": 1.5, "bonded": "Si to 3 Co"}, "top": {"eV_against_the_top_on_the_structures_mesh": 0.0, "parting_Si1–H2_Å": 1.54, "bonded": "Si to 3 Co"}, "after": {"eV_against_the_top_on_the_structures_mesh": -0.64, "parting_Si1–H2_Å": 3.05, "bonded": "Si to 3 Co; H to 3 Co"}}, "at_the_top": {"bonds_to_the_slab_Å": {"Si1–Co(s)": [2.23, 2.23, 2.34]}, "own_bonds_Å": {"Si1–H2": 1.54}, "bader_charge_e": 0.19, "bader_charges_e": {"Si1": 0.76, "H2": -0.56}, "work_function_eV": {"clean": 5.21, "with_it": 5.03}, "d_band_centre_of_the_bonded_atoms_when_clean_eV": -1.39, "moment_of_the_cell_μB": {"clean": 106.89, "with_it": 105.7}, "largest_move_of_a_slab_atom_Å": 0.08, "wavenumbers_cm-1": "599i 165 183 307 417 1870", "structure_Å": "Si1 0.00 0.00 1.72; H2 -0.02 1.42 2.32; Co(s) -1.31 -0.62 0.02; Co(s) 1.31 -0.62 0.01; Co(s) 0.00 1.63 0.03"}}, "run_times": ["a search for a fragment's poses with the learned potential PET-MAD (66 atoms): 101 s on 16 vCPUs (Intel Xeon).", "a search for a step's saddles with the learned potential PET-MAD (66 atoms): 691 s on 16 vCPUs (AMD EPYC).", "rev-vdW-DF2 search for a saddle and its ends in our DFT code, with the learned potential PET-MAD choosing the steps, 2 runs (66 atoms): 211 to 1,010 s each on 16 vCPUs (AMD EPYC, Intel Xeon).", "rev-vdW-DF2 relaxation of a slab in our DFT code (64 atoms): 82 s on 16 vCPUs (Intel Xeon).", "rev-vdW-DF2 single point on a slab in our DFT code, with a search for lower electronic states, 3 runs (64 to 66 atoms): 138 to 294 s each on 16 vCPUs (AMD EPYC, Intel Xeon).", "r²SCAN+rVV10 single point on a slab in our DFT code, with a search for lower electronic states, 2 runs (64 to 66 atoms): 241 to 280 s each on 16 vCPUs (AMD EPYC).", "optB88-vdW single point on a slab in our DFT code, with a search for lower electronic states, 2 runs (64 to 66 atoms): 195 to 277 s each on 16 vCPUs (AMD EPYC, Intel Xeon).", "RPBE single point on a slab in our DFT code, with a search for lower electronic states, 2 runs (64 to 66 atoms): 104 to 124 s each on 16 vCPUs (AMD EPYC).", "searches for saddles and their ends with a learned potential, and not DFT (66 atoms): 13 s on one shared H100.", "rev-vdW-DF2 force constants of an adsorbate by finite differences in our DFT code (66 atoms): 236 s on 16 vCPUs (AMD EPYC)."]}